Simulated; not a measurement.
{"formula": "WIrPt", "space_group": "Imm2", "property": "plasma frequency and Fermi velocity", "method": {"name": "r²SCAN", "program": "The DFT code and BoltzTraP2 26.3.1", "known_error": "In our tests on 28 metals, its plasma frequencies missed the measured ones by 13% in the median and were mostly too high, most of all in the magnets Fe and FeSn, at 1.7 and 2.6 times the measured."}, "notes": ["BoltzTraP2 interpolated the bands from 711 irreducible k-points. The sums over the Fermi surface are at 300 K, without spin–orbit coupling. The plasma frequency is Drude's, unscreened. All electrons are taken to have one mean free path λ, which isn't calculated. Correlations that make electrons heavier are left out."], "structure": {"cell": {"a": 2.757, "b": 3.887, "c": 8.366}, "sites": [["W", "2a", 0, 0, 0], ["Ir", "2a", 0, 0, 0.3443], ["Pt", "2a", 0, 0, 0.6704]], "relaxed_in": "r²SCAN", "starting_structure": "a calculated one from the Alexandria database"}, "values": {"plasma_frequency_eV": 6.37, "rms_fermi_velocity_1e5_m_per_s": 6.71, "resistivity_times_mean_free_path_1e-16_ohm_m2": 8.6, "lowest_plasma_frequency_eV": 3.84, "highest_plasma_frequency_eV": 8.62, "resistivity_times_mean_free_path_along_best_axis_1e-16_ohm_m2": 4.64, "resistivity_times_mean_free_path_along_worst_axis_1e-16_ohm_m2": 26.0}, "ground_state": {"method": "r²SCAN", "program": "dft", "energy_above_hull_meV_per_atom": 62, "magnetic_order": "none"}, "notes_on_the_results": {"notes": ["The plasma frequency is 8.62 eV along a, 5.70 along b and 3.84 along c, with a root mean square of 6.37. On their own k-mesh, these sums have 0.51 states per eV and atom at the Fermi level.", "The resistivity times λ is 4.64 × 10⁻¹⁶ Ω m² along a, 10.5 along b and 26.0 along c, with a harmonic mean of 8.60."]}, "run_times": {"this_property": ["r²SCAN single point with band energies, 3 runs (3 atoms, 960 k-points): from 11 s (bands at 320 k-points) to 19 s (bands at 249 k-points) on 4 vCPUs, summing to 42 s.", "BoltzTraP2, band interpolation and Boltzmann transport, 2 runs (3 atoms, 4 bands): 10 s (249 irreducible k-points) and 12 s (711 irreducible k-points) on 4 vCPUs (AMD EPYC).", "Together these used 4.3 vCPU-minutes."]}}